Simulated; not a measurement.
{"formula": "Li3SbS3", "space_group": "Pna2_1", "property": "band gap", "method": {"name": "HSE06, without phonons or spin–orbit coupling, but for the values that name the coupling", "program": "dft", "known_error": "In our tests on 150 semiconductors to which it gave 1 to 4 eV, HSE06 missed the measured gap by 0.3 eV on average, and was up to about 1 eV too narrow in ionic ones."}, "notes": ["HSE06's band edges were sought on its k-mesh, at points where the ground state's bands lie at or near their edges, and where its own levels pointed to a narrower gap. So a place that symmetry doesn't fix is usually taken from those bands, and is only rough.", "The change that spin–orbit coupling makes to the gap is from HSE06 made self-consistent with it.", "Coordinates of k are in the reciprocal axes of the conventional cell."], "caution": "The crystal's structure or ground state is in some doubt; see the notes after the results.", "values": {"band_gap_eV": 3.14, "gap_type": "indirect", "valence_top_at": "near k = (0, 0, 0.38)", "conduction_bottom_at": "near k = (0, 0.26, 0.29)", "least_direct_gap_eV": 3.25, "least_direct_gap_at": "near k = (0, 0.19, 0.25)", "band_gap_with_spin_orbit_eV": 3.11, "least_direct_gap_with_spin_orbit_eV": 3.22}, "structure": {"cell": {"a": 8.005, "b": 6.796, "c": 10.128}, "sites": [["Li", "4a", 0.06, 0.0436, 0], ["Li", "4a", 0.0888, 0.3458, 0.4585], ["Li", "4a", 0.2431, 0.3747, 0.1588], ["Sb", "4a", 0.2368, 0.3948, 0.7751], ["S", "4a", 0.0368, 0.1384, 0.2663], ["S", "4a", 0.1607, 0.696, 0.4583], ["S", "4a", 0.178, 0.7041, 0.0818]], "relaxed_in": "r²SCAN", "starting_structure": "a calculated one from the Materials Project"}, "ground_state": {"method": "r²SCAN", "program": "dft", "energy_above_hull_meV_per_atom": 0, "band_gap_eV": 2.69, "band_gap_with_spin_orbit_eV": 2.66, "magnetic_order": "none"}, "notes_on_the_results": {"notes": ["At their nearest, the two edges' k-points lie 0.25 Å⁻¹ apart.", "The remaining notes are on the crystal's structure and ground state.", "Learned potentials relaxed some other structures of this formula and put them higher, and DFT didn't calculate them, so one may still be lower."]}, "run_times": {"this_property": ["HSE06 single point with band energies (28 atoms, 24 k-points, bands at 7 k-points): 44 s on 32 vCPUs (AMD EPYC).", "HSE06 single point with band energies (28 atoms, 8 k-points, bands at 3 k-points): 48 s on 16 vCPUs (AMD EPYC).", "HSE06+SOC single point with band energies (28 atoms, 8 k-points, bands at 3 k-points): 2.9 min on 32 vCPUs (AMD EPYC).", "Together these used 2.2 vCPU-hours."]}}